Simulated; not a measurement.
{"formula": "CaAcAlS4", "space_group": "P2_1/m", "property": "effective masses", "method": {"name": "r²SCAN without spin–orbit coupling or phonons, as the bare bands' conductivity masses, averaged over each edge's carriers at 300 K", "program": "The DFT code and BoltzTraP2 26.3.1", "known_error": "In our tests against HSE06 with spin–orbit coupling, r²SCAN's mean masses were 8% off for the electrons of 12 semiconductors and 13% off for the holes of nine, which were mostly too light."}, "notes": ["A carrier's mass is the harmonic mean over directions.", "The distance to the next band is the least at one k-point, among the states within 0.1 eV of the edge.", "Coordinates of k are in the reciprocal axes of the conventional cell.", "The remaining notes are on the crystal's structure and ground state.", "The gap in r²SCAN is typically 20 to 30% too narrow, by our tests."], "structure": {"cell": {"a": 6.63, "b": 6.701, "c": 8.068, "beta": 107.9}, "sites": [["Ca", "2e", 0.2191, 0.25, 0.0516], ["Al", "2e", 0.7608, 0.25, 0.1844], ["Ac", "2e", 0.2562, 0.25, 0.5649], ["S", "2e", 0.563, 0.25, 0.91], ["S", "2e", 0.5704, 0.25, 0.3708], ["S", "4f", 0.0057, 0.0015, 0.7528]], "relaxed_in": "r²SCAN", "starting_structure": "a calculated one from the Alexandria database"}, "values": {"electron_mass_mₑ": 0.5, "electron_masses_by_direction_mₑ": {"along c": 0.38, "normal to the bc plane": 0.51, "along b": 0.71}, "electron_density_of_states_mass_mₑ": 0.51, "effective_density_of_conduction_states_at_300_K_per_cm3": 9e+18, "conduction_bottom_at": "zone-boundary point k = (0.5, 0, 0)", "distance_to_the_next_conduction_band_eV": 1.05, "hole_mass_mₑ": 0.87, "hole_masses_by_direction_mₑ": {"along b": 0.35, "at 18° from [101]": 2.9, "at 6° from [10−1]": 4.6}, "hole_density_of_states_mass_mₑ": 1.4, "effective_density_of_valence_states_at_300_K_per_cm3": 4.2e+19, "valence_top_at": "Γ", "distance_to_the_next_valence_band_eV": 0.23}, "ground_state": {"method": "r²SCAN", "program": "dft", "energy_above_hull_meV_per_atom": 48, "magnetic_order": "none"}, "run_times": {"this_property": ["r²SCAN single point with band energies, 6 runs (14 atoms, 24 k-points): from 12 s (bands at 50 k-points) to 39 s (bands at 254 k-points) on 16 vCPUs, summing to 2.3 min.", "BoltzTraP2, band interpolation and Boltzmann transport (14 atoms, 3 bands, 584 irreducible k-points): 15 s on 4 vCPUs (Intel Xeon).", "Together these used 38 vCPU-minutes."]}}